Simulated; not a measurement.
{"formula": "Sr2PuHfO6", "space_group": "C2/m", "property": "refractive index and optical absorption", "method": {"name": "r²SCAN by independent particles, moved to HSE06's gap, without excitons, local fields, phonons or spin–orbit coupling", "program": "dft", "known_error": "We have no test on magnets, and in our tests on 54 other crystals with direct gaps over 1.2 eV, it missed the refractive index measured below the gap by 3% on average."}, "notes": ["Spin–orbit coupling, which is left out, splits a partly filled f shell, and may change the gap and this spectrum markedly.", "The onsets share the error of HSE06's gap. We have no test on such magnets, and in our tests on four magnetic dioxides of actinides HSE06 missed the measured gap by 0.3 eV on average.", "Coordinates of k are in the reciprocal axes of the conventional cell.", "The remaining notes are on the crystal's structure and ground state.", "A partly filled 5f shell has several states in r²SCAN, and a calculation can end in one that is up to 0.1 eV per atom above the lowest, with another gap and another ranking of the magnetic orders.", "r²SCAN puts the filled 5f levels of plutonium too high and the empty ones too low, so the real gap may be much wider than r²SCAN's, as it was by 1.5 to 2 eV in our tests of three dioxides.", "r²SCAN can choose the wrong magnetic order, or give one to a crystal that really has none."], "caution": "Some of these results are doubtful; see the notes after them.", "structure": {"cell": {"a": 10.177, "b": 5.917, "c": 5.959, "beta": 124.83}, "sites": [["Sr", "4i", 0.247, 0, 0.73], ["Pu", "2a", 0, 0, 0], ["Hf", "2d", 0, 0.5, 0.5], ["O", "4i", 0.259, 0, 0.1635], ["O", "8j", 0.0555, 0.2551, 0.3156]], "relaxed_in": "r²SCAN", "starting_structure": "a calculated one from the Open Quantum Materials Database"}, "values": {"refractive_index_at_long_wavelengths": 1.95, "electronic_permittivity": 3.8, "refractive_index_at_589_nm": 1.98, "refractive_index_at_589_nm_by_polarisation": {"along b": 1.96, "at 16° from a": 1.98, "at 50° from c": 2.01}, "birefringence_at_long_wavelengths": 0.045, "birefringence_at_589_nm": 0.053, "abbe_number": 36, "onset_of_direct_absorption_at_1_per_μm_eV": 3.52, "onset_above_band_gap_eV": 0.03, "onset_of_direct_absorption_at_10_per_μm_eV": 5.99, "direct_absorption_at_589_nm_per_μm": 0, "efficiency_of_an_ideal_solar_cell_0.5_μm_thick_by_direct_absorption_percent": 1.1}, "ground_state": {"method": "r²SCAN", "program": "dft", "energy_above_hull_meV_per_atom": 39, "magnetic_order": "ferromagnetic", "kind_of_order_is_decided_in_this_method": false}, "notes_on_the_results": {"notes": ["Every transition is moved up by 2.21 eV, which makes the least direct gap 3.50 eV, as in HSE06. That is also its band gap, to within 0.02 eV.", "The transition across r²SCAN's least direct gap, at the zone-boundary point k = (0.5, 0.5, 0), is forbidden or nearly so: its Kane energy 2|p|²/m is under 0.01 eV. No transition at that point up to 3.0 eV higher has a mean Kane energy of 1 eV.", "The polarisations' onsets lie close together: their spread, from where one reaches 1 per μm to where all do, is 0.02 eV.", "Up to 10 eV, the mean ε₂, smoothed by 0.1 eV, has peaks of 0.41 at 3.7 eV, 0.37 at 4.3 eV and 5.4 at 9.5 eV.", "The shift exceeds the gap that it corrects, so the strength of the absorption near the edge is uncertain. Where that absorption is strong, the index is uncertain too, even at long wavelengths. In a magnet one shift for all transitions is crude, and those within an ion's own shell, which colour many such crystals, are missing. With Pu, spin–orbit coupling could lower the edge by anything from almost nothing to about 1.2 eV, and no value from this spectrum is corrected for that. If p, d or f levels of Pu form a band edge, spin–orbit coupling mixes them, which can brighten a weak or forbidden transition, though not one that parity forbids. r²SCAN misplaces the f levels of Pu, so the transitions from or to them are unreliable.", "The remaining notes are on the crystal's structure and ground state.", "The ground state's moments on plutonium are the spins alone, without the orbital moments that spin–orbit coupling brings. The real moments on plutonium, and their order, may be quite different, or they may vanish.", "The magnetic order is undecided, since the lowest states are too close to rank with confidence.", "The gap depends on the order: in r²SCAN and on the same k-points, another state, with opposed spins and no net moment, has a gap that is 0.16 eV wider."]}, "run_times": {"this_property": ["HSE06 single point with band energies, 2 runs (10 atoms, 48 k-points, bands at 4 k-points, spin-polarised): 98 s to 2.2 min each on 16 vCPUs.", "PBEsol+U single point, 2 runs (10 atoms, 16 k-points, spin-polarised): 13 s each on 4 vCPUs (Intel Xeon).", "PBEsol+U search for the lowest filling of the orbitals (10 atoms, 16 k-points, spin-polarised, light settings): 56 s on 4 vCPUs (Intel Xeon).", "r²SCAN single point with independent-particle optics, 2 runs (10 atoms, 320 k-points, spin-polarised): 90 s (1 k-point for the optics, 41 empty bands) and 9.3 min (59 empty bands, k·p interpolation between the k-points) on 16 vCPUs (Intel Xeon).", "Together these used 4.0 vCPU-hours."]}}